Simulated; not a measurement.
{"formula": "KNa3H4", "space_group": "I4/mmm", "property": "effective masses", "method": {"name": "r²SCAN without spin–orbit coupling or phonons, as the bare bands' conductivity masses, averaged over each edge's carriers at 300 K", "program": "The DFT code and BoltzTraP2 26.3.1", "known_error": "In our tests against HSE06 with spin–orbit coupling, r²SCAN's mean masses were 8% off for the electrons of 12 semiconductors and 13% off for the holes of nine, which were mostly too light."}, "notes": ["A carrier's mass is the harmonic mean over directions.", "The distance to the next band is the least at one k-point, among the states within 0.1 eV of the edge.", "Coordinates of k are in the reciprocal axes of the conventional cell.", "The remaining notes are on the crystal's structure and ground state.", "The gap in r²SCAN is typically 20 to 30% too narrow, by our tests."], "structure": {"cell": {"a": 5.105, "c": 9.947}, "sites": [["K", "2a", 0, 0, 0], ["Na", "2b", 0, 0, 0.5], ["Na", "4d", 0, 0.5, 0.25], ["H", "4c", 0, 0.5, 0], ["H", "4e", 0, 0, 0.2687]], "relaxed_in": "r²SCAN", "starting_structure": "a calculated one from the Alexandria database"}, "values": {"electron_mass_mₑ": 0.51, "electron_masses_by_direction_mₑ": {"in the ab plane": 0.51, "along c": 0.49}, "electron_density_of_states_mass_mₑ": 0.87, "effective_density_of_conduction_states_at_300_K_per_cm3": 2e+19, "conduction_bottom_at": "zone-boundary point k = (0.5, 0.5, 0)", "distance_to_the_next_conduction_band_eV": 0.83, "hole_mass_mₑ": 2.6, "hole_masses_by_direction_mₑ": {"in the ab plane": 1.9, "along c": 11}, "hole_density_of_states_mass_mₑ": 8.1, "effective_density_of_valence_states_at_300_K_per_cm3": 5.8e+20, "valence_top_at": "zone-boundary point k = (0.5, 0, 0.5)", "distance_to_the_next_valence_band_eV": 0.24}, "ground_state": {"method": "r²SCAN", "program": "dft", "energy_above_hull_meV_per_atom": 42, "magnetic_order": "none"}, "run_times": {"this_property": ["r²SCAN single point with band energies, 2 runs (8 atoms, 75 k-points): 9 s (bands at 50 k-points) and 12 s (bands at 61 k-points) on 4 vCPUs (Intel Xeon).", "r²SCAN single point with band energies, 4 runs (8 atoms, 75 k-points): from 8 s (bands at 320 k-points) to 14 s (bands at 254 k-points) on 16 vCPUs (Intel Xeon), summing to 41 s.", "BoltzTraP2, band interpolation and Boltzmann transport (8 atoms, 4 bands, 604 irreducible k-points): 24 s on 4 vCPUs (AMD EPYC).", "Together these used 14 vCPU-minutes."]}}